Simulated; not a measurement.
{"material": "amorphous SiO₂/largely crystalline HfO₂ with an oxide layer of 75% Gd and 25% Ca", "family": "dipole layers between amorphous silica and largely crystalline hafnia", "design": {"dopant": "Gd", "codopant": "Ca", "share": 25}, "added_cations_1e14_per_cm2": {"Ca": 1.81, "Gd": 5.44}, "method": "Learned potentials made this structure. NEP89 quenched the two films, and PET-MAD relaxed them, and then, with every mass set to 25 u, melted the middle of the stack at 5000 K, held it at 3200 K for 4.5 ps, cooled it to 1400 K in 9 ps and then to 100 K, and relaxed it. r²SCAN in VASP at 420 eV (PAW, Γ point, dipole correction) then relaxed it for up to 12 steps, towards 0.12 eV/Å. Atoms tagged 0 stayed where the potentials put them, and those tagged 2 moved as one body. A threshold shift is the vacuum step of a blank, which is the same stack with a layer of HfO₂, less this stack's. The learned potential is poor for open 4f shells, so it melted Y in place of Gd, and only the DFT relaxation tells the two apart. There Gd is trivalent, with its 4f electrons held in the core, so their levels are left out of the gap. Our DFT code has no PAW file of Eu, Gd or Yb with 4f in the core, so VASP calculated these cells. The undoped ones are our DFT code's.", "check_against_measurements": "This method missed its check: for six elements, differences between mean shifts were 0.32 V off, where 0.25 was allowed and predicting no change gives 0.44. That supports a large change's direction, and not its size. The other quantities are unchecked. No measured shift was compared for Ca. Measured with Gd alone, in other stacks: about −0.35 V from a cap of unknown dose, though +0.11 V without the gate's silicon overlayer (Caraveo-Frescas et al., Applied Physics Letters, 2012).", "limits": "There is no silicon channel, gate metal or fixed charge, and the layer was put at the interface by hand. The potentials have no explicit long-range electrostatics. PET-MAD's energies favour large dipoles more than r²SCAN's do, so it probably exaggerates differences between layers. The slab's free faces can set its gap. The melt's height is fixed by an assumed volume for each oxide, which the added thickness mostly repeats.", "note": "This is one small glass. Its step scatters from glass to glass by 0.6 to 1.2 V, depending on the layer, so only the mean of many is a prediction. A state's shares are of its weight inside VASP's PAW spheres, and another division would give other shares.", "zero_of_the_shifts": "The blank only adds HfO₂ to HfO₂, which should shift nothing, yet its vacuum step lies 0.26 ± 0.05 V from that of the stack with no layer, for an unknown cause. So the zero of these shifts is unsure by about that much, and those from the blank were mostly more negative than the measured ones.", "threshold_shift_of_all_cells_V": {"mean": -0.67, "standard_error": 0.079, "cells": 127, "mean_from_the_stack_with_no_layer": -0.409}, "r2SCAN": {"vacuum_step_hafnia_less_silica_eV": -2.197, "slab_gap_eV": 3.934, "highest_filled_state_shares": {"O": 0.96, "Si": 0.01, "Hf": 0.0, "Gd": 0.03, "Ca": 0.0}, "lowest_empty_state_shares": {"O": 0.21, "Si": 0.0, "Hf": 0.78, "Gd": 0.01, "Ca": 0.0}, "threshold_shift_V": 0.42, "largest_force_left_eV_per_angstrom": 0.182, "dopants": {"Ca": {"effective_coordination_number": 5.26, "oxygen_bond_angstrom": 2.373, "share_of_its_oxygens_on_Si": 0.33, "share_of_its_oxygens_on_Hf": 0.92}, "Gd": {"effective_coordination_number": 5.21, "oxygen_bond_angstrom": 2.285, "share_of_its_oxygens_on_Si": 0.58, "share_of_its_oxygens_on_Hf": 0.62}}, "Si_O_Si_bridges": 38, "oxygens_on_one_Si": 20, "O_O_bonds": 0}, "structure_from_the_learned_potentials": {"cell_angstrom": [10.5, 10.5, 30.0], "elements": "O O Si O Si Si Si O O O O Si O O O O O O O Si O Si O Si O Si Si O O Si O Si O O O O O Si O O Si O Si Si O O Si O O O O Si Si O O O Si O Si O O O O O O O O Si O Si Si O O O O O Hf O O Hf Hf Hf O O Hf O O O O O Hf O O Hf Hf Hf Hf O O O O O Hf O Hf O O O Hf O O O O O O O Hf Hf Hf Hf Hf O Hf Hf O O O O O O Hf O O Hf O O O Hf O O Hf O O O Gd Gd O O O O Gd O Ca O O Gd Ca O O Gd O Gd O", "tags": "1010111001001001011010101001001001000011101110100000010011100111011000101121211111112112222112121211112112212112222211111121211111112111122111111111111111111111111", "positions_angstrom": [[3.37, 1.238, 10.196], [4.858, 1.587, 7.884], [4.935, 6.808, 9.793], [4.294, 5.002, 6.962], [8.373, 3.688, 15.505], [3.95, 5.196, 12.311], [10.287, 0.69, 11.346], [9.667, 4.363, 6.367], [8.791, 8.791, 8.51], [0.11, 2.178, 11.765], [9.619, 6.216, 8.03], [8.195, 3.984, 6.988], [4.14, 5.803, 10.797], [8.882, 0.385, 5.415], [7.023, 5.058, 6.631], [9.436, 4.68, 10.92], [2.601, 3.229, 6.151], [2.901, 1.44, 12.717], [8.078, 2.21, 10.638], [2.325, 1.642, 6.252], [0.134, 6.287, 12.617], [7.65, 1.052, 6.261], [1.231, 10.374, 11.378], [9.894, 7.629, 8.766], [3.853, 9.702, 11.617], [5.708, 5.776, 7.219], [1.197, 8.036, 6.491], [8.11, 6.673, 12.232], [0.794, 8.129, 8.088], [0.125, 5.529, 6.936], [5.64, 8.042, 10.609], [8.999, 10.402, 8.516], [2.305, 1.253, 7.855], [3.655, 9.262, 15.821], [0.942, 1.291, 5.509], [7.701, 0.554, 7.813], [5.988, 5.991, 8.807], [3.509, 1.893, 8.761], [6.475, 0.077, 11.13], [5.933, 9.014, 13.073], [0.467, 6.748, 14.184], [0.524, 9.231, 5.638], [5.444, 9.365, 11.55], [2.784, 0.441, 11.49], [6.692, 3.897, 15.386], [8.339, 3.732, 8.584], [6.479, 10.167, 18.801], [3.242, 3.494, 8.771], [4.696, 9.592, 7.327], [5.389, 7.23, 6.558], [7.774, 2.646, 6.208], [4.857, 0.524, 6.626], [4.173, 8.086, 7.235], [6.895, 4.482, 10.882], [3.883, 7.493, 8.729], [3.593, 0.827, 5.642], [8.141, 3.783, 10.205], [8.902, 0.216, 12.276], [9.453, 6.243, 11.463], [1.544, 5.079, 7.596], [6.196, 0.616, 5.728], [6.946, 2.027, 12.975], [1.718, 7.751, 14.337], [9.928, 7.319, 10.353], [0.556, 6.672, 5.87], [9.592, 0.3, 9.938], [5.891, 8.759, 18.329], [10.387, 0.167, 5.995], [2.803, 8.039, 6.374], [2.924, 4.26, 7.366], [7.539, 1.178, 11.773], [10.269, 0.291, 7.606], [5.035, 2.611, 21.366], [8.526, 0.977, 21.764], [6.097, 4.459, 22.761], [5.275, 0.747, 18.922], [1.822, 6.205, 23.738], [5.08, 6.21, 21.074], [0.349, 10.108, 15.88], [5.633, 6.82, 18.959], [2.151, 6.516, 18.952], [3.405, 2.834, 13.986], [3.996, 5.96, 18.051], [8.649, 8.108, 21.709], [9.507, 0.956, 23.516], [0.663, 5.342, 14.895], [2.161, 2.428, 17.753], [6.095, 0.958, 22.768], [8.293, 2.706, 23.862], [3.152, 7.957, 23.699], [6.985, 6.211, 22.143], [2.167, 9.765, 17.964], [3.727, 4.496, 15.582], [1.822, 9.702, 23.741], [4.045, 7.923, 21.868], [6.986, 2.708, 22.143], [5.304, 4.645, 16.757], [8.291, 6.201, 23.858], [7.348, 6.796, 20.114], [9.218, 6.487, 18.408], [10.231, 2.527, 19.58], [1.248, 4.747, 18.907], [9.509, 4.457, 23.503], [4.986, 2.773, 17.388], [5.396, 2.899, 19.306], [3.148, 0.955, 23.689], [0.07, 2.699, 22.799], [0.678, 7.752, 19.826], [6.985, 9.709, 22.146], [8.435, 4.515, 21.722], [2.697, 6.157, 21.867], [8.291, 9.703, 23.868], [0.07, 6.204, 22.802], [0.069, 9.702, 22.811], [6.095, 7.958, 22.77], [0.782, 4.452, 24.575], [4.015, 4.48, 21.873], [3.972, 0.876, 21.839], [9.043, 0.06, 16.433], [1.809, 2.889, 19.628], [1.78, 8.731, 16.132], [2.69, 0.972, 20.107], [9.507, 7.957, 23.511], [9.134, 8.067, 19.561], [3.15, 4.458, 23.687], [3.654, 3.925, 19.841], [9.662, 7.488, 14.875], [2.551, 9.61, 21.855], [8.645, 2.142, 15.972], [7.319, 2.529, 20.083], [8.394, 6.877, 16.514], [5.016, 9.697, 21.353], [0.782, 0.957, 24.585], [8.905, 1.114, 19.799], [7.802, 10.082, 15.084], [1.574, 2.92, 14.77], [3.34, 7.998, 19.884], [1.821, 2.704, 23.736], [0.781, 7.951, 24.583], [6.228, 4.622, 18.799], [1.741, 9.586, 19.846], [1.609, 6.981, 17.142], [4.284, 1.538, 15.183], [2.516, 2.844, 21.848], [6.844, 4.7, 12.98], [3.6, 0.858, 17.13], [6.438, 6.424, 17.115], [10.203, 10.087, 19.627], [8.856, 4.798, 16.578], [7.715, 0.58, 18.067], [1.71, 4.332, 16.456], [2.486, 4.63, 12.682], [6.478, 1.456, 14.979], [4.737, 6.263, 13.275], [7.446, 9.818, 20.106], [4.977, 7.866, 14.647], [8.691, 4.533, 19.303], [7.074, 7.294, 14.902], [8.766, 8.729, 17.488], [0.427, 3.84, 13.067], [8.821, 4.036, 13.982], [8.116, 8.569, 13.477], [4.804, 3.838, 12.735]]}, "structure_after_r2SCAN": {"cell_angstrom": [10.5, 10.5, 30.0], "elements": "O O Si O Si Si Si O O O O Si O O O O O O O Si O Si O Si O Si Si O O Si O Si O O O O O Si O O Si O Si Si O O Si O O O O Si Si O O O Si O Si O O O O O O O O Si O Si Si O O O O O Hf O O Hf Hf Hf O O Hf O O O O O Hf O O Hf Hf Hf Hf O O O O O Hf O Hf O O O Hf O O O O O O O Hf Hf Hf Hf Hf O Hf Hf O O O O O O Hf O O Hf O O O Hf O O Hf O O O Gd Gd O O O O Gd O Ca O O Gd Ca O O Gd O Gd O", "tags": "1010111001001001011010101001001001000011101110100000010011100111011000101121211111112112222112121211112112212112222211111121211111112111122111111111111111111111111", "positions_angstrom": [[3.366, 1.239, 10.198], [4.858, 1.587, 7.884], [4.944, 6.814, 9.785], [4.294, 5.002, 6.962], [8.445, 3.655, 15.531], [3.997, 5.171, 12.291], [10.33, 0.652, 11.329], [9.667, 4.363, 6.367], [8.791, 8.791, 8.51], [0.163, 2.148, 11.698], [9.619, 6.216, 8.03], [8.195, 3.984, 6.988], [4.157, 5.814, 10.796], [8.882, 0.385, 5.415], [7.023, 5.058, 6.631], [9.456, 4.664, 10.911], [2.601, 3.229, 6.151], [2.91, 1.431, 12.722], [8.123, 2.202, 10.63], [2.325, 1.642, 6.252], [0.17, 6.281, 12.608], [7.65, 1.052, 6.261], [1.268, 10.329, 11.398], [9.894, 7.629, 8.766], [3.907, 9.716, 11.623], [5.708, 5.776, 7.219], [1.197, 8.036, 6.491], [8.144, 6.633, 12.24], [0.794, 8.129, 8.088], [0.125, 5.529, 6.936], [5.666, 8.047, 10.591], [8.999, 10.402, 8.516], [2.305, 1.253, 7.855], [3.674, 9.242, 15.833], [0.942, 1.291, 5.509], [7.701, 0.554, 7.813], [5.988, 5.991, 8.807], [3.509, 1.893, 8.761], [6.528, 0.068, 11.115], [5.988, 9.005, 13.057], [0.527, 6.714, 14.175], [0.524, 9.231, 5.638], [5.489, 9.364, 11.535], [2.81, 0.43, 11.491], [6.766, 3.844, 15.434], [8.339, 3.732, 8.584], [6.552, 10.118, 18.772], [3.242, 3.494, 8.771], [4.696, 9.592, 7.327], [5.389, 7.23, 6.558], [7.774, 2.646, 6.208], [4.857, 0.524, 6.626], [4.173, 8.086, 7.235], [6.907, 4.463, 10.867], [3.883, 7.493, 8.729], [3.593, 0.827, 5.642], [8.161, 3.774, 10.194], [8.944, 0.213, 12.276], [9.485, 6.224, 11.454], [1.544, 5.079, 7.596], [6.196, 0.616, 5.728], [6.994, 2.018, 12.971], [1.773, 7.724, 14.33], [9.935, 7.316, 10.355], [0.556, 6.672, 5.87], [9.609, 0.261, 9.941], [5.962, 8.708, 18.304], [10.387, 0.167, 5.995], [2.803, 8.039, 6.374], [2.924, 4.26, 7.366], [7.588, 1.17, 11.763], [10.269, 0.291, 7.606], [5.096, 2.576, 21.352], [8.586, 0.934, 21.733], [6.155, 4.416, 22.719], [5.358, 0.709, 18.903], [1.88, 6.163, 23.696], [5.134, 6.172, 21.056], [0.399, 10.07, 15.852], [5.708, 6.761, 18.937], [2.214, 6.497, 18.95], [3.469, 2.81, 13.974], [4.062, 5.919, 18.051], [8.711, 8.071, 21.679], [9.565, 0.914, 23.474], [0.719, 5.313, 14.885], [2.185, 2.394, 17.764], [6.153, 0.916, 22.726], [8.351, 2.664, 23.82], [3.21, 7.914, 23.657], [7.043, 6.169, 22.101], [2.162, 9.705, 17.96], [3.828, 4.488, 15.545], [1.88, 9.66, 23.699], [4.108, 7.888, 21.839], [7.044, 2.665, 22.101], [5.36, 4.611, 16.757], [8.349, 6.158, 23.816], [7.406, 6.758, 20.097], [9.3, 6.475, 18.401], [10.29, 2.477, 19.576], [1.327, 4.726, 18.971], [9.567, 4.415, 23.461], [4.998, 2.767, 17.394], [5.45, 2.858, 19.292], [3.206, 0.912, 23.647], [0.129, 2.656, 22.757], [0.741, 7.725, 19.812], [7.044, 9.666, 22.104], [8.489, 4.473, 21.698], [2.752, 6.114, 21.843], [8.349, 9.66, 23.827], [0.128, 6.162, 22.76], [0.127, 9.66, 22.769], [6.153, 7.916, 22.728], [0.84, 4.409, 24.534], [4.075, 4.441, 21.84], [4.034, 0.835, 21.806], [9.106, 0.034, 16.422], [1.855, 2.852, 19.621], [1.819, 8.697, 16.126], [2.764, 0.927, 20.078], [9.565, 7.914, 23.469], [9.209, 8.046, 19.533], [3.208, 4.416, 23.646], [3.714, 3.866, 19.831], [9.725, 7.446, 14.887], [2.617, 9.579, 21.836], [8.732, 2.111, 16.005], [7.377, 2.478, 20.06], [8.46, 6.856, 16.508], [5.076, 9.657, 21.334], [0.84, 0.914, 24.543], [8.96, 1.079, 19.779], [7.866, 10.065, 15.089], [1.661, 2.909, 14.778], [3.384, 7.968, 19.88], [1.879, 2.661, 23.694], [0.839, 7.909, 24.541], [6.276, 4.578, 18.814], [1.781, 9.557, 19.839], [1.683, 6.943, 17.137], [4.345, 1.534, 15.173], [2.573, 2.797, 21.825], [6.891, 4.673, 12.981], [3.636, 0.816, 17.132], [6.526, 6.358, 17.128], [10.258, 10.056, 19.626], [8.929, 4.781, 16.593], [7.786, 0.533, 18.048], [1.804, 4.349, 16.472], [2.534, 4.628, 12.677], [6.539, 1.426, 14.986], [4.823, 6.213, 13.258], [7.508, 9.778, 20.086], [5.019, 7.845, 14.635], [8.766, 4.5, 19.272], [7.14, 7.311, 14.933], [8.831, 8.696, 17.477], [0.484, 3.787, 13.042], [8.885, 3.99, 14.008], [8.2, 8.565, 13.445], [4.833, 3.792, 12.702]]}, "run_times": ["melt and quench of 2 cells with the learned potential PET-MAD, 64 runs (163 atoms): 2,271 to 5,568 s each on 4 vCPUs (AMD EPYC, Intel Xeon).", "r²SCAN relaxation in VASP, 127 runs (163 atoms): 936 to 10,244 s each on 16 vCPUs (AMD EPYC, Intel Xeon).", "HSE06 single point in VASP, 4 runs (163 atoms): 1,462 to 2,427 s each on 16 vCPUs (AMD EPYC, Intel Xeon)."]}